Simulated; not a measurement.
{"formula": "Y3WB7", "space_group": "Cmcm", "property": "pair of antisites", "of": {"defect": "W and Y on each other's sites", "charge": 0}, "method": {"name": "r²SCAN supercell, relaxed in a fixed cell", "program": "dft", "known_error": "It wasn't checked against measurement; in our tests larger cells changed it by up to 0.52 eV, and may change it by more where the two atoms aren't neighbours or leave their sites."}, "notes": ["Two nearby atoms of unlike elements, from among B, W and Y, were exchanged in a supercell of 66 atoms that repeats every 9.5 Å, and all atoms were relaxed in the fixed cell.", "An element's sites are numbered in the order in which the structure lists them.", "The values leave out spin–orbit coupling."], "structure": {"cell": {"a": 3.468, "b": 15.999, "c": 9.483}, "sites": [["Y", "4c", 0, 0.2436, 0.25], ["Y", "8f", 0, 0.1066, 0.5602], ["W", "4c", 0, 0.0536, 0.25], ["B", "4c", 0, 0.4563, 0.25], ["B", "8f", 0, 0.2724, 0.5337], ["B", "8f", 0, 0.3655, 0.6473], ["B", "8f", 0, 0.4802, 0.5924]], "relaxed_in": "r²SCAN", "starting_structure": "a measured one from the Crystallography Open Database"}, "values": {"energy_to_exchange_two_nearby_atoms_eV": 4.38}, "ground_state": {"method": "r²SCAN", "program": "dft", "energy_above_hull_meV_per_atom": 0, "magnetic_order": "none"}, "notes_on_the_results": {"notes": ["The cheapest pair that stays exchanged is W–Y1 (3.04 Å), whose exchange takes 4.38 eV.", "The mean distance to the atoms that were nearest to each site goes from 2.36 to 2.46 Å with Y on W's site (10 B) and from 2.68 to 2.57 Å with W on Y1's site (10 B, which end at 2.49 to 2.66 Å).", "A learned potential (PET-OMat) gave DFT its first guesses, and found no other low minimum by pushing the atoms around this pair, leaving aside any in which it goes back. Also relaxed: W–Y2 (3.13 Å), 0.49 eV higher; W–Y2 (3.06 Å), 0.60 eV higher; B3–W (2.37 Å), 1.06 eV higher; B1–W (5.05 Å) from its first guess, 4.57 eV higher; B3–W (5.12 Å) from its first guess, 4.58 eV higher; B3–W (5.12 Å) from a pushed guess, 4.68 eV higher; B1–W (5.05 Å) from a pushed guess, 4.74 eV higher; B4–W (3.86 Å), 5.26 eV higher; B1–W (5.43 Å), 5.82 eV higher; B2–Y1 (4.41 Å), 6.51 eV higher; B4–Y2 (4.24 Å), 8.07 eV higher. Part of that comparison is only on the relaxation's coarser k-points. B1–Y2 (2.69 Å), B2–Y1 (2.70 Å), B4–Y2 (2.65 Å), B3–Y1 (2.65 Å), B4–Y2 (2.68 Å), B3–Y2 (2.66 Å), B1–W (2.33 Å), B2–Y1 (2.73 Å), B4–W (2.35 Å), B2–Y2 (2.66 Å), B2–Y2 (2.75 Å) and B1–Y1 (3.40 Å) don't count, since on relaxing one of the two atoms goes back to its own site. But the exchange of B2–Y1 (2.70 Å) then leaves another defect, with an atom of B 1.0 Å from the nearest B site. That takes only about 3.6 eV, on the relaxation's k-points and with no further check, so the crystal may disorder more easily than its swap suggests. Further pairs were relaxed only with that potential, which puts B2–W (3.87 Å), B2–W (4.42 Å), B3–Y1 (4.24 Å) and 10 more higher, though it can misrank them."]}, "run_times": {"this_property": ["The learned potential PET-OMat, relaxations of a supercell with an antisite pair, 2 runs (66 atoms): 44 s (20 defect positions) and 81 s (15 defect positions) on 16 vCPUs.", "r²SCAN relaxation in a fixed cell, 33 runs (66 atoms, 3×3×3 k-mesh): from 30 s (5 steps) to 3.9 min (spin-polarised, 5 steps) on 16 vCPUs (AMD EPYC), summing to 52 min.", "r²SCAN single point, 54 runs: from 14 s (22 atoms, 540 k-points) to 7.1 min (66 atoms, 3×3×3 k-mesh, spin-polarised) on 16 vCPUs (AMD EPYC), summing to 2.1 h.", "r²SCAN single point (22 atoms, 81 k-points): 12 s on 4 vCPUs (AMD EPYC).", "Together these used 48 vCPU-hours.", "Its runs, timed or not, include those on the perfect crystal."]}}